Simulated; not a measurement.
{"formula": "KLaPuBr6", "space_group": "P-31c", "property": "electric field gradients and quadrupole couplings", "method": {"name": "r²SCAN+U (U = 1 eV on Pu)", "program": "dft", "known_error": "In our tests on 74 crystals, none a known magnet or with a U, 83 quadrupole couplings lay typically 10% from the measured ones, but small ones can be far off, and in four salts with nearly degenerate d orbitals Fe's Mössbauer splittings were mostly 1.6 to 3 times too large."}, "notes": ["The gradients are for atoms at rest. Vzz is the tensor's principal value of largest size. A coupling is the size of eQVzz/h, for the isotope's tabulated quadrupole moment Q (Stone, IAEA, INDC(NDS)-0833, 2021).", "Spin–orbit coupling is left out, which can move the gradients at and beside Pu. In our tests it moved some heavy elements' by next to nothing, and Bi's in Bi₂Se₃ by over half.", "The gradients are those of the magnetic state, whose order, uneven filling of the orbitals or slight distortion can give a site a gradient or an asymmetry that the structure's symmetry forbids. Where it makes a site's atoms differ, the largest is given. An NQR line leaves out the hyperfine field of that order, which would split it.", "The remaining notes are on the crystal's structure and ground state.", "The ground state's two gaps alone don't show whether spin–orbit coupling has inverted the bands.", "With spin–orbit coupling a gap in r²SCAN+U is usually too narrow, unless the bands are inverted, so it needn't be nearer the real one than the gap without.", "r²SCAN+U can choose the wrong magnetic order, or give one to a crystal that really has none."], "caution": "The crystal's structure or ground state is in some doubt; see the notes after the results.", "values": {"sites": {"K": {"Vzz_1e21_V_per_m2": 0.169, "asymmetry": 0.0, "isotope": "39K", "quadrupole_coupling_size_MHz": 0.247, "highest_NQR_line_MHz": 0.123}, "La": {"Vzz_1e21_V_per_m2": 1.33, "asymmetry": 0.0, "isotope": "139La", "quadrupole_coupling_size_MHz": 6.64, "highest_NQR_line_MHz": 1.42}, "Pu": {"Vzz_1e21_V_per_m2": null}, "Br": {"Vzz_1e21_V_per_m2": -6.92, "asymmetry": 0.15, "Vzz_axis": "at 85° to its shortest bond (to La)", "isotope": "79Br", "quadrupole_coupling_size_MHz": 51.6, "highest_NQR_line_MHz": 25.9}}}, "structure": {"cell": {"a": 7.745, "c": 13.854}, "sites": [["K", "2b", 0, 0, 0], ["La", "2c", "1/3", "2/3", 0.25], ["Pu", "2d", "2/3", "1/3", 0.25], ["Br", "12i", 0.0055, 0.3628, 0.13]], "relaxed_in": "r²SCAN+U (U = 1 eV on Pu)", "starting_structure": "a calculated one from the Alexandria database"}, "ground_state": {"method": "r²SCAN+U", "program": "dft", "energy_above_hull_meV_per_atom": 25, "magnetic_order": "ferromagnetic", "kind_of_order_is_decided_in_this_method": false}, "notes_on_the_results": {"notes": ["In 10²¹ V/m², Vzz comes out as +5.57 (asymmetry 0.00) at Pu. That isn't given as a value, since the f shell may be partly filled, and this calculation can't be relied on for which of its orbitals are filled.", "By Löwdin's projections, Br's p orbital along the axis of Vzz holds 1.87 electrons, and the two across it 1.79 each on average. These counts move charge from anions to cations, so they compare only between sites with like neighbours, and to about 0.03 electron. In our tests an imbalance of under 0.2 electron followed the gradient poorly.", "The remaining notes are on the crystal's structure and ground state.", "The ground state's moments on plutonium are the spins alone, without the orbital moments that spin–orbit coupling brings. The real moments on plutonium, and their order, may be quite different, or they may vanish.", "The magnetic order is undecided, since the lowest states are too close to rank with confidence. The spins lie 7.7 Å or more apart and hardly couple, so they would be paramagnetic at all but the lowest temperatures.", "The electrons with a U may settle in several states, and this is the lowest that a search found in this cell."]}, "run_times": {"this_property": ["r²SCAN+U single point with electric field gradients (18 atoms, 75 k-points, spin-polarised): 54 s on 16 vCPUs (Intel Xeon).", "r²SCAN+U single point (18 atoms, 75 k-points, spin-polarised): 68 s on 16 vCPUs (Intel Xeon).", "Together these used 33 vCPU-minutes."]}}